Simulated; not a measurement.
{"formula": "Ni4SbAs", "space_group": "Imma", "property": "band gap", "method": {"name": "HSE06, without phonons or spin–orbit coupling", "program": "dft", "known_error": "In our tests HSE06 closed several narrow gaps, of up to 0.3 eV, and an optical one of 0.75 eV. A zero can also be false where the real crystal has a lower symmetry."}, "values": {"band_gap_eV": 0.0, "band_gap_with_spin_orbit_eV": null}, "structure": {"cell": {"a": 4.059, "b": 14.456, "c": 5.592}, "sites": [["Ni", "8h", 0, 0.0796, 0.3876], ["Ni", "8h", 0, 0.1529, 0.8908], ["Sb", "4e", 0, 0.25, 0.4968], ["As", "4a", 0, 0, 0]], "relaxed_in": "r²SCAN", "starting_structure": "a calculated one from the Alexandria database"}, "ground_state": {"method": "r²SCAN", "program": "dft", "energy_above_hull_meV_per_atom": 115, "band_gap_eV": 0.0, "band_gap_with_spin_orbit_eV": 0.0, "magnetic_order": "none"}, "notes_on_the_results": {"notes": ["HSE06 with spin–orbit coupling wasn't run, since so plain a metal would have no gap with it either."]}, "run_times": {"this_property": ["HSE06 single point with band energies (12 atoms, 135 k-points, bands at 12 k-points): 64 s on 16 vCPUs (Intel Xeon)."]}}